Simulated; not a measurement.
{"formula": "Cs2K4Cu2O5", "space_group": "C2/m", "property": "band gap", "method": {"name": "HSE06, without phonons or spin–orbit coupling", "program": "dft", "known_error": "In our tests on nine magnetic oxides of copper, HSE06's gap was always wider than the measured one, by 1.4 eV on average."}, "notes": ["HSE06's band edges were sought on its k-mesh, at points where the ground state's bands lie at or near their edges, and where its own levels pointed to a narrower gap. So a place that symmetry doesn't fix is usually taken from those bands, and is only rough.", "Excitations within a partly filled d shell can absorb light far below this gap.", "Coordinates of k are in the reciprocal axes of the conventional cell.", "The remaining notes are on the crystal's structure and ground state.", "r²SCAN binds monovalent Cu in oxides too weakly against divalent Cu and the metal, by about 0.1 eV for each Cu atom in our test against measurement. So it makes Cu₂O unstable against CuO and Cu, though the real one is stable.", "r²SCAN can choose the wrong magnetic order, or give one to a crystal that really has none."], "caution": "The crystal's structure or ground state is in some doubt; see the notes after the results.", "values": {"band_gap_eV": 2.8, "gap_type": "indirect", "valence_top_at": "near k = (0.31, 0, 0.32)", "conduction_bottom_at": "Γ", "least_direct_gap_eV": 2.85, "least_direct_gap_at": "near k = (0.25, 0, 0.29)", "sizes_of_the_largest_moments_within_atomic_spheres_μB": {"Cu": 0.61}}, "structure": {"cell": {"a": 6.887, "b": 11.491, "c": 6.76, "beta": 92.14}, "sites": [["Cs", "4i", 0.3223, 0, 0.7135], ["K", "4g", 0, 0.2298, 0], ["K", "4h", 0, 0.2273, 0.5], ["Cu", "4i", 0.2013, 0, 0.2026], ["O", "2a", 0, 0, 0], ["O", "8j", 0.2251, 0.3512, 0.7371]], "relaxed_in": "r²SCAN", "starting_structure": "a calculated one from the Open Quantum Materials Database"}, "ground_state": {"method": "r²SCAN", "program": "dft", "energy_above_hull_meV_per_atom": 22, "band_gap_eV": 0.78, "magnetic_order": "antiferromagnetic"}, "notes_on_the_results": {"notes": ["The remaining notes are on the crystal's structure and ground state.", "Against the structure on which the magnetic orders were first compared, the lowest one's relaxation strains the crystal by up to 1.2% and shifts atoms by up to 0.11 Å."]}, "run_times": {"this_property": ["HSE06 single point with band energies (13 atoms, 3×3×3 k-mesh, bands at 9 k-points, spin-polarised): 88 s on 16 vCPUs (Intel Xeon)."]}}